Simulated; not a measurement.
{"formula": "CrPt3", "space_group": "Pm-3m", "property": "dilute substitutional solute", "of": {"solute": "Sn"}, "method": {"name": "r²SCAN supercell, relaxed in a fixed cell and corrected for its strain", "program": "dft", "known_error": "In pure non-magnetic metals, plain r²SCAN missed 22 measured heats of solution by 0.13 eV on average and up to 0.5, 32 changes of volume by 0.6 Å³ and up to 3.8, with transition metals' the worst, and 18 bindings with a vacancy by 0.07 eV and up to 0.2, and all three heats at saturation were 0.3 to 0.7 eV too high; no compound was checked; no magnet was checked in this functional."}, "notes": ["One atom of Sn took the place of one of Cr or Pt in an antiferromagnetic supercell of 80 atoms that repeats every 8.7 Å, and the atoms were relaxed in the fixed cell. Each of four unlike sites was calculated.", "The values leave out spin–orbit coupling.", "The remaining notes are on the crystal's structure and ground state.", "A non-collinear magnetic order, of which none was calculated, may be lower.", "r²SCAN can give a metal moments that are too large, or that the real one lacks, and can choose the wrong order."], "caution": "The crystal's structure or ground state is in some doubt; see the notes after the results.", "values": {"replaces": "Cr", "heat_of_solution_from_its_element_eV": -1.14, "chemical_potential_of_the_replaced_atom_for_that_heat_from_its_element_eV": -1.19, "heat_of_solution_at_saturation_eV": 0.29, "change_of_volume_Å3_per_solute_atom": 6.4}, "structure": {"cell": {"a": 3.9}, "sites": [["Cr", "1a", 0, 0, 0], ["Pt", "3c", 0, 0.5, 0.5]], "relaxed_in": "r²SCAN", "starting_structure": "a measured one from the Crystallography Open Database"}, "ground_state": {"method": "r²SCAN", "program": "dft", "energy_above_hull_meV_per_atom": 0, "magnetic_order": "antiferromagnetic", "kind_of_order_is_decided_in_this_method": false}, "notes_on_the_results": {"notes": ["Its heat of solution on Cr is −1.14 eV, counted from grey Sn (space group Fd-3m), so dissolving it gives off heat. That is for the growth of the host that favours the solute most, with a chemical potential, counted from the element at 0 K, of −1.19 eV for Cr, in equilibrium with solid CrPt₅ from Alexandria. The heat would be −0.61 eV on Pt, −0.55 eV on Pt and −0.48 eV on Pt, in the growth that favours each. So those differences needn't be site preferences. The Sn prefers the site of Cr to that of Pt by 0.58 eV where the host is grown poorest in Cr, and the site of Cr to that of Pt by 0.37 eV where it is poorest in Pt. At saturation the heat on Cr is 0.29 eV, with chemical potentials, counted from the elements at 0 K, of −1.27 eV for Sn and −1.04 eV for Cr, in equilibrium with solid Pt₃Sn from the Materials Project. The higher the heat at saturation, the less dissolves. r²SCAN puts grey tin about 0.1 eV too low beside the metal, which raises a heat that is counted from it.", "With the Sn on Cr, relaxing moves the nearest atoms: 12 Pt by 0.04 Å outwards. The Sn ends 0.05 Å off the site, and as nearest neighbours has 12 Pt at 2.80 Å. By the cell's stress and the host's bulk modulus, each atom of Sn would swell the crystal by 6.4 Å³, or 43% of a mean atom's volume. For the fixed cell's strain, 0.02 eV has been taken off its energy there. The Sn itself has next to no moment. The cell has a net moment of 2.82 μB.", "On Pt the Sn would change the volume by +5.5 Å³, and has 8 Pt at 2.73 to 2.76 Å and 4 Cr at 2.84 Å. On Pt it would change the volume by +5.6 Å³, and has 8 Pt at 2.75 Å and 4 Cr at 2.88 Å. On Pt it would change the volume by +5.7 Å³, and has 8 Pt at 2.76 Å and 4 Cr at 2.85 Å.", "No site between the atoms was calculated. Each cell was relaxed again after the Sn had been pushed 0.3 Å off its place, so that no symmetry could hold it. That gained no more than 0.02 eV. A lower form may still have been missed. Zero-point motion and the entropy of vibrations are left out.", "The remaining notes are on the crystal's structure and ground state.", "Learned potentials relaxed some other structures of this formula and put them higher, and DFT didn't calculate them, so one may still be lower.", "The magnetic order is undecided, since the lowest states are too close to rank with confidence.", "In its magnetic order, a distortion strains the crystal by up to 0.5% and shifts atoms by up to 0.04 Å, which is averaged out in the structure that is given."]}, "run_times": {"this_property": ["Choice of a supercell: 1 s on 16 vCPUs (AMD EPYC).", "r²SCAN single point (16 atoms, 700 k-points, spin-polarised): 3.1 min on 16 vCPUs (AMD EPYC).", "r²SCAN single point, 3 runs (spin-polarised): from 3.5 min (16 atoms, 700 k-points) to 10 min (80 atoms, 140 k-points) on 16 vCPUs (AMD EPYC), summing to 19 min.", "r²SCAN single point, 3 runs (80 atoms, 140 k-points, spin-polarised): 8.2 to 14 min each on 32 vCPUs, summing to 36 min.", "r²SCAN relaxation in a fixed cell, 12 runs (80 atoms, 18 k-points, spin-polarised): from 2.5 min (4 steps) to 9.1 min (5 steps) on 16 vCPUs, summing to 64 min.", "Together these used 42 vCPU-hours.", "Its runs, timed or not, include those on the perfect crystal, but not any shared ones behind its elements' energies and its competing phases."]}}